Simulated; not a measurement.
{"formula": "ZrTe3O8", "space_group": "Ia-3", "property": "formation and cohesive energy", "units": {"formation energy": "eV per atom", "cohesive energy": "eV per atom"}, "notes": ["The measured volume is a single paper's, mostly at room temperature, and other papers' can differ from it by 1 or 2%.", "These energies are for 0 K, without zero-point motion, and without spin–orbit coupling unless their method names it.", "The starting structure is a measured one from the Crystallography Open Database, with 48 atoms in the primitive cell.", "A method without structure_from relaxed the crystal itself. Its time sums all of its runs on this crystal, with any search of magnetic orders. A method with structure_from starts from that ground state, whose runs its time leaves out, and so does one with relaxed_again_from, which then relaxes the crystal by its own method. Runs on elements and free atoms, which many crystals share, are mostly left out too. Machines differ, so like runs' times can differ severalfold. K-points are counted before symmetry."], "calculated": {"the local density approximation": [{"method": "LDA", "program": "dft", "notes": ["Its PAW files were made for PBE, and in tests two programs' LDA formation energies typically differed by 0.01 eV per atom, and by 0.02 in oxides."], "values": {"formation energy": -1.921}, "volume_above_measured_percent": -7.6, "vCPU_hours": 0.19, "longest_run": "LDA single point (48 atoms, 3×3×3 k-mesh, spin-polarised): 23 s on 4 vCPUs (AMD EPYC)"}], "GGAs": [{"method": "BLYP", "program": "dft", "values": {"formation energy": -1.631}, "volume_above_measured_percent": 15.3, "vCPU_hours": 0.19, "longest_run": "BLYP single point (48 atoms, 3×3×3 k-mesh, spin-polarised): 25 s on 4 vCPUs (AMD EPYC)"}, {"method": "PBE", "program": "dft", "values": {"formation energy": -1.609}, "volume_above_measured_percent": 8.5, "vCPU_hours": 0.17, "longest_run": "PBE single point (48 atoms, 3×3×3 k-mesh, spin-polarised): 25 s on 4 vCPUs (AMD EPYC)"}, {"method": "PBEsol", "program": "dft", "values": {"formation energy": -1.682}, "volume_above_measured_percent": -1.0, "vCPU_hours": 0.23, "longest_run": "PBEsol single point (48 atoms, 3×3×3 k-mesh, spin-polarised): 23 s on 4 vCPUs (AMD EPYC)"}, {"method": "revPBE", "program": "dft", "values": {"formation energy": -1.476}, "volume_above_measured_percent": 15.7, "vCPU_hours": 0.21, "longest_run": "revPBE single point (48 atoms, 3×3×3 k-mesh, spin-polarised): 25 s on 4 vCPUs (AMD EPYC)"}, {"method": "RPBE", "program": "dft", "values": {"formation energy": -1.467}, "volume_above_measured_percent": 17.5, "vCPU_hours": 0.23, "longest_run": "RPBE single point (48 atoms, 3×3×3 k-mesh, spin-polarised): 25 s on 4 vCPUs (AMD EPYC)"}], "GGAs with dispersion forces": [{"method": "PBE+D3", "program": "dft", "values": {"formation energy": -1.656}, "volume_above_measured_percent": -1.0, "vCPU_hours": 0.18, "longest_run": "PBE+D3 single point (48 atoms, 3×3×3 k-mesh, spin-polarised): 25 s on 4 vCPUs (AMD EPYC)"}, {"method": "revPBE+D3", "program": "dft", "values": {"formation energy": -1.568}, "volume_above_measured_percent": -2.4, "vCPU_hours": 0.2, "longest_run": "revPBE+D3 single point (48 atoms, 3×3×3 k-mesh, spin-polarised): 26 s on 4 vCPUs (AMD EPYC)"}], "meta-GGAs": [{"method": "r²SCAN", "program": "dft", "values": {"formation energy": -1.75, "cohesive energy": 4.69}, "volume_above_measured_percent": 2.2, "vCPU_hours": 0.3, "longest_run": "r²SCAN single point (48 atoms, 3×3×3 k-mesh, spin-polarised): 21 s on 16 vCPUs (Intel Xeon)", "notes_on_the_results": {"notes": ["Its formation energy is from ω-Zr (space group P6/mmm, lower in r²SCAN than its usual form), trigonal Te (space group P3_121) and O₂ molecules."]}}, {"method": "r²SCAN+D3", "program": "dft", "values": {"formation energy": -1.778}, "volume_above_measured_percent": -1.0, "vCPU_hours": 0.32, "longest_run": "r²SCAN+D3 single point with band energies (48 atoms, 3×3×3 k-mesh, bands at 25 k-points): 24 s on 16 vCPUs (Intel Xeon)"}, {"method": "r²SCAN+D4", "program": "dft", "values": {"formation energy": -1.793}, "volume_above_measured_percent": -0.6, "vCPU_hours": 0.31, "longest_run": "r²SCAN+D4 single point with band energies (48 atoms, 3×3×3 k-mesh, bands at 25 k-points): 24 s on 16 vCPUs (AMD EPYC)"}, {"method": "r²SCAN+rVV10", "program": "dft", "values": {"formation energy": -1.803, "cohesive energy": 4.83}, "volume_above_measured_percent": -1.8, "vCPU_hours": 0.37, "longest_run": "r²SCAN+rVV10 single point with band energies (48 atoms, 3×3×3 k-mesh, bands at 25 k-points): 24 s on 16 vCPUs (AMD EPYC)", "notes_on_the_results": {"notes": ["Its formation energy is from ω-Zr (space group P6/mmm, lower in r²SCAN+rVV10 than its usual form), trigonal Te (space group P3_121) and O₂ molecules."]}}, {"method": "r²SCAN+rVV10, corrected for spin–orbit coupling", "program": "dft", "structure_from": "r²SCAN+rVV10", "spin_orbit_shift_from": {"formation energy": "r²SCAN+rVV10+SOC"}, "values": {"formation energy": -1.788}, "vCPU_hours": 0.11, "longest_run": "r²SCAN+rVV10+SOC single point with band energies (48 atoms, 2×2×2 k-mesh, bands at 9 k-points): 24 s on 16 vCPUs (AMD EPYC)", "notes_on_the_results": {"notes": ["Its formation energy is from ω-Zr (space group P6/mmm, lower in r²SCAN+rVV10 than its usual form), trigonal Te (space group P3_121) and O₂ molecules."]}}, {"method": "r²SCAN, corrected for spin–orbit coupling", "program": "dft", "structure_from": "r²SCAN", "spin_orbit_shift_from": {"formation energy": "r²SCAN+SOC"}, "values": {"formation energy": -1.735}, "vCPU_hours": 0.098, "longest_run": "r²SCAN+SOC single point with band energies (48 atoms, 2×2×2 k-mesh, bands at 9 k-points): 22 s on 16 vCPUs (AMD EPYC)", "notes_on_the_results": {"notes": ["Its formation energy is from ω-Zr (space group P6/mmm, lower in r²SCAN than its usual form), trigonal Te (space group P3_121) and O₂ molecules."]}}], "hybrid functionals": [{"method": "B3LYP", "program": "dft", "values": {"formation energy": -1.684}, "volume_above_measured_percent": 9.7, "vCPU_hours": 0.97, "longest_run": "B3LYP relaxation (48 atoms, 2×2×2 k-mesh, 7 steps): 1.9 min on 16 vCPUs (Intel Xeon)"}, {"method": "HSE06", "program": "dft", "values": {"formation energy": -1.628}, "volume_above_measured_percent": 4.3, "vCPU_hours": 0.83, "longest_run": "HSE06 relaxation (48 atoms, 2×2×2 k-mesh, 6 steps): 80 s on 16 vCPUs (Intel Xeon)"}, {"method": "HSE06+D3", "program": "dft", "values": {"formation energy": -1.662}, "volume_above_measured_percent": -3.8, "vCPU_hours": 0.69, "longest_run": "HSE06+D3 relaxation (48 atoms, 2×2×2 k-mesh, 5 steps): 51 s on 16 vCPUs (AMD EPYC)"}, {"method": "HSEsol", "program": "dft", "values": {"formation energy": -1.698}, "volume_above_measured_percent": -1.3, "vCPU_hours": 3.6, "longest_run": "HSEsol relaxation (48 atoms, 2×2×2 k-mesh, 6 steps): 9.8 min on 16 vCPUs (Intel Xeon)"}, {"method": "PBE0", "program": "dft", "values": {"formation energy": -1.639}, "volume_above_measured_percent": 4.0, "vCPU_hours": 0.8, "longest_run": "PBE0 relaxation (48 atoms, 2×2×2 k-mesh, 6 steps): 69 s on 16 vCPUs (AMD EPYC)"}, {"method": "r²SCAN0", "program": "dft", "values": {"formation energy": -1.725}, "volume_above_measured_percent": 1.0, "vCPU_hours": 0.88, "longest_run": "r²SCAN0 relaxation (48 atoms, 2×2×2 k-mesh, 5 steps): 92 s on 16 vCPUs (Intel Xeon)"}, {"method": "r²SCANh", "program": "dft", "values": {"formation energy": -1.739}, "volume_above_measured_percent": 1.8, "vCPU_hours": 0.73, "longest_run": "r²SCANh relaxation (48 atoms, 2×2×2 k-mesh, 5 steps): 60 s on 16 vCPUs (AMD EPYC)"}, {"method": "HSE06, corrected for spin–orbit coupling", "program": "dft", "structure_from": "HSE06", "spin_orbit_shift_from": {"formation energy": "r²SCAN+SOC"}, "values": {"formation energy": -1.614}, "vCPU_hours": 1.1, "longest_run": "HSE06+SOC single point (48 atoms, 2×2×2 k-mesh): 1.9 min on 32 vCPUs (Intel Xeon)"}]}}